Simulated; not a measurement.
{"series": "Exchange of X in CoX2 with NH3, in the gas", "what_changes": "the ligand X", "about": "These values are gathered from the members' own records, and the series may have further members that aren't given here. A pair of members is compared in the methods that have both. The methods disagree on it if two put it in opposite orders, each by more than any stated margin, and it's otherwise too close to tell if one is within that margin. Signs are counted likewise. A percentage is null where the mean size is within the margin. Agreement between methods doesn't show that they're right.", "quantities": [{"quantity": "the reaction's enthalpy at 298 K, in kJ/mol", "methods_and_checks": ["Single points, in Gaussian bases, on PBE0-D3(BJ) structures, with shared vibrational and spin–orbit terms. CCSD(T) is in a triple-zeta basis, with MP2's correction to quadruple zeta. A member may never have been made. The check that follows covers only the members that are marked as within it. On 30 measured exchange enthalpies (nearly all the mean, per ligand, of replacing all of a centre's halides, methyls or hydrides with HF or water), ωB97M-V is off by a mean of 5 kJ/mol (11%), and passes the marks that were set beforehand."], "members": [{"member": "CoCp2 (X = Cp)", "note": "ωB97M-V's reaction energy is 61 kJ/mol below CCSD(T)'s 183 (both electronic), so the main value is unsure. In ωB97M-V the quartet of CoCp2 is only 11 kJ/mol higher, which is too little to be sure of its spin. The methods disagree on the spin of CoCp(NH2): the broken-symmetry doublet (a mixture of spins, with ⟨S²⟩ = 1.10 in ωB97M-V) is lower in ωB97M(2). Every value is for the quartet. CCSD(T) is unsure for CoCp2, whose T1 diagnostic is 0.043. Its own record has more doubts.", "ωB97M-V": 120.1, "PBE0-D3(BJ)": 118.0, "r²SCAN-D4": 158.5, "ωB97M(2)": 252.1, "CCSD(T)": 180.7}, {"member": "Co(MeCp)2 (X = MeCp, methylcyclopentadienyl)", "note": "ωB97M-V's reaction energy is 66 kJ/mol below CCSD(T)'s 192 (both electronic), so the main value is unsure. In ωB97M-V the quartet of Co(MeCp)2 is only 19 kJ/mol higher, which is too little to be sure of its spin. The methods disagree on the spin of Co(MeCp)(NH2): the broken-symmetry doublet (a mixture of spins, with ⟨S²⟩ = 1.01 in ωB97M-V) is lower in ωB97M(2). Every value is for the quartet. CCSD(T) is unsure for Co(MeCp)2, whose T1 diagnostic is 0.041. Its own record has more doubts.", "ωB97M-V": 122.8, "PBE0-D3(BJ)": 119.9, "r²SCAN-D4": 162.2, "ωB97M(2)": 261.2, "CCSD(T)": 188.7}, {"member": "Co(EtCp)2 (X = EtCp, ethylcyclopentadienyl)", "note": "The reaction energy by ωB97M(2) lies 100 kJ/mol outside the range of ωB97M-V, PBE0-D3(BJ) and r²SCAN-D4. Either side may be wrong, as where one determinant describes a species badly. In ωB97M-V the quartet of Co(EtCp)2 is only 18 kJ/mol higher, which is too little to be sure of its spin. The methods disagree on the spin of Co(EtCp)(NH2): the broken-symmetry doublet (a mixture of spins, with ⟨S²⟩ = 1.01 in ωB97M-V) is lower in ωB97M(2). Every value is for the quartet.", "ωB97M-V": 125.3, "PBE0-D3(BJ)": 121.1, "r²SCAN-D4": 162.0, "ωB97M(2)": 261.7}, {"member": "CoF2 (X = F)", "note": "The DFT code warned of CoF2 in r²SCAN-D4 (unstable start), so that method's value is less sure. The DFT code warned of CoF2 in CCSD(T) (reference not lowest), so that method's value is less sure. The DFT code warned of CoF(NH2) in CCSD(T) (reference not lowest), so that method's value is less sure.", "ωB97M-V": 63.3, "PBE0-D3(BJ)": 61.7, "r²SCAN-D4": 53.0, "ωB97M(2)": 59.4, "CCSD(T)": 56.4}, {"member": "CoCl2 (X = Cl)", "note": "CCSD(T) is unsure for CoCl(NH2), whose T1 diagnostic is 0.080.", "ωB97M-V": 103.5, "PBE0-D3(BJ)": 100.8, "r²SCAN-D4": 96.1, "ωB97M(2)": 99.1, "CCSD(T)": 101.4}, {"member": "CoBr2 (X = Br)", "note": "CCSD(T) is unsure for CoBr(NH2), whose T1 diagnostic is 0.056.", "ωB97M-V": 114.3, "PBE0-D3(BJ)": 113.8, "r²SCAN-D4": 109.3, "ωB97M(2)": 114.7, "CCSD(T)": 111.4}, {"member": "CoI2 (X = I)", "note": "CoI2 has a degenerate ground state, whose spin–orbit lowering (about 6 kJ/mol to first order) is treated only roughly, and may be missed in part or wholly. Every method shares that error. CCSD(T) is unsure for CoI(NH2), whose T1 diagnostic is 0.045.", "ωB97M-V": 110.1, "PBE0-D3(BJ)": 112.8, "r²SCAN-D4": 110.9, "ωB97M(2)": 114.3, "CCSD(T)": 108.4}, {"member": "Co(acac)2 (X = acac, acetylacetonato)", "ωB97M-V": 156.1, "PBE0-D3(BJ)": 148.2, "r²SCAN-D4": 149.2, "ωB97M(2)": 159.0}, {"member": "Co(iPr-amd)2 (X = iPr-amd, N,N'-diisopropylacetamidinato)", "ωB97M-V": 99.9, "PBE0-D3(BJ)": 96.8, "r²SCAN-D4": 91.6, "ωB97M(2)": 101.0}], "agreement": {"margin": 4.0, "all methods": {"on_each_member's_sign": {"agree": 9, "disagree": 0}, "on_each_pair's_order": {"agree": 28, "disagree": 3, "too_close_to_tell": 5}}, "PBE0-D3(BJ) against ωB97M-V": {"on_each_member's_sign": {"agree": 9, "disagree": 0}, "on_each_pair's_order": {"agree": 31, "disagree": 0, "too_close_to_tell": 5}, "mean_difference": -2.48, "mean_absolute_difference_as_percent_of_the_mean_size": 2.7, "mean_absolute_difference_in_changes_between_members_as_percent_of_their_mean_size": 11.6}, "r²SCAN-D4 against ωB97M-V": {"on_each_member's_sign": {"agree": 9, "disagree": 0}, "on_each_pair's_order": {"agree": 28, "disagree": 3, "too_close_to_tell": 5}, "mean_difference": 8.6, "mean_absolute_difference_as_percent_of_the_mean_size": 15.1, "mean_absolute_difference_in_changes_between_members_as_percent_of_their_mean_size": 87.7}, "ωB97M(2) against ωB97M-V": {"on_each_member's_sign": {"agree": 9, "disagree": 0}, "on_each_pair's_order": {"agree": 29, "disagree": 3, "too_close_to_tell": 4}, "mean_difference": 45.2, "mean_absolute_difference_as_percent_of_the_mean_size": 41.7, "mean_absolute_difference_in_changes_between_members_as_percent_of_their_mean_size": 253.7}, "CCSD(T) against ωB97M-V": {"on_each_member's_sign": {"agree": 6, "disagree": 0}, "on_each_pair's_order": {"agree": 13, "disagree": 0, "too_close_to_tell": 2}, "mean_difference": 18.8, "mean_absolute_difference_as_percent_of_the_mean_size": 22.1, "mean_absolute_difference_in_changes_between_members_as_percent_of_their_mean_size": 157.9}}}, {"quantity": "the saddle point's enthalpy over the separate reactants at 298 K, in kJ/mol", "methods_and_checks": ["Single points, in Gaussian bases, on PBE0-D3(BJ) structures, with shared vibrational and spin–orbit terms. CCSD(T) is in a triple-zeta basis, with MP2's correction to quadruple zeta. A member may never have been made. The check that follows covers only the members that are marked as within it. A check on 9 measured activation energies (of β-hydride elimination from alkyls of B, Al and Ga, and of the decay of SiH4, Si2H6 and GeH4) missed its marks, as only 5 gave a saddle in PBE0. With ωB97M-V added for such saddles, 9 of the same cases give one, and ωB97M-V is off by a mean of 10 kJ/mol (6.3%), and most on Si2H6, whose saddle lies under its products. Its changes between like molecules are 83% off, and too few are clear for a verdict. Any complex of the two reactants isn't calculated here. Where a Lewis acid meets a base such as NH3 or H2O, the barrier from their complex can be higher by 100 kJ/mol or more."], "members": [{"member": "CoCp2 (X = Cp)", "note": "The saddle is a doublet, and leads to products of that spin or to their complex. Reaching the quartet product needs a change of spin, and a saddle in that spin may lie lower. ωB97M-V's reaction energy is 61 kJ/mol below CCSD(T)'s 183 (both electronic), so the main value is unsure. In ωB97M-V the quartet of CoCp2 is only 11 kJ/mol higher, which is too little to be sure of its spin. CCSD(T) is unsure for CoCp2, whose T1 diagnostic is 0.043. CCSD(T) is unsure for the saddle, whose T1 diagnostic is 0.051. Its own record has more doubts.", "ωB97M-V": 140.8, "PBE0-D3(BJ)": 125.0, "r²SCAN-D4": 114.4, "ωB97M(2)": 171.3, "CCSD(T)": 157.3}, {"member": "Co(MeCp)2 (X = MeCp, methylcyclopentadienyl)", "note": "The saddle is a doublet, and leads to products of that spin or to their complex. Reaching the quartet product needs a change of spin, and a saddle in that spin may lie lower. ωB97M-V's reaction energy is 66 kJ/mol below CCSD(T)'s 192 (both electronic), so the main value is unsure. In ωB97M-V the quartet of Co(MeCp)2 is only 19 kJ/mol higher, which is too little to be sure of its spin. Its own record has more doubts.", "ωB97M-V": 135.9, "PBE0-D3(BJ)": 120.3, "r²SCAN-D4": 111.3, "ωB97M(2)": 172.7}, {"member": "Co(EtCp)2 (X = EtCp, ethylcyclopentadienyl)", "note": "The saddle is a doublet, and leads to products of that spin or to their complex. Reaching the quartet product needs a change of spin, and a saddle in that spin may lie lower. The reaction energy by ωB97M(2) lies 100 kJ/mol outside the range of ωB97M-V, PBE0-D3(BJ) and r²SCAN-D4. Either side may be wrong, as where one determinant describes a species badly. In ωB97M-V the quartet of Co(EtCp)2 is only 18 kJ/mol higher, which is too little to be sure of its spin. Its own record has more doubts.", "ωB97M-V": 138.7, "PBE0-D3(BJ)": 121.5, "r²SCAN-D4": 111.8, "ωB97M(2)": 172.3}, {"member": "Co(iPr-amd)2 (X = iPr-amd, N,N'-diisopropylacetamidinato)", "note": "The saddle lies below the separate reactants, which first bind to each other. In enthalpy the saddle lies below the separate products, so parting those takes more than this barrier.", "ωB97M-V": -10.0, "PBE0-D3(BJ)": -23.9, "r²SCAN-D4": -23.6, "ωB97M(2)": -7.4}], "agreement": {"margin": 4.0, "all methods": {"on_each_member's_sign": {"agree": 4, "disagree": 0}, "on_each_pair's_order": {"agree": 3, "disagree": 0, "too_close_to_tell": 3}}, "PBE0-D3(BJ) against ωB97M-V": {"on_each_member's_sign": {"agree": 4, "disagree": 0}, "on_each_pair's_order": {"agree": 4, "disagree": 0, "too_close_to_tell": 2}, "mean_difference": -15.6, "mean_absolute_difference_as_percent_of_the_mean_size": 14.7, "mean_absolute_difference_in_changes_between_members_as_percent_of_their_mean_size": 2.2}, "r²SCAN-D4 against ωB97M-V": {"on_each_member's_sign": {"agree": 4, "disagree": 0}, "on_each_pair's_order": {"agree": 3, "disagree": 0, "too_close_to_tell": 3}, "mean_difference": -22.9, "mean_absolute_difference_as_percent_of_the_mean_size": 21.5, "mean_absolute_difference_in_changes_between_members_as_percent_of_their_mean_size": 9.2}, "ωB97M(2) against ωB97M-V": {"on_each_member's_sign": {"agree": 4, "disagree": 0}, "on_each_pair's_order": {"agree": 3, "disagree": 0, "too_close_to_tell": 3}, "mean_difference": 25.9, "mean_absolute_difference_as_percent_of_the_mean_size": 24.3, "mean_absolute_difference_in_changes_between_members_as_percent_of_their_mean_size": 23.2}}}]}